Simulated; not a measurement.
{"material": "amorphous Mg₀.₉La₀.₁O₁.₀₅ on 4H-SiC", "family": "amorphous insulators on GaN and silicon carbide", "design": {"channel": "4H-SiC", "host": "Mg", "guest": "La", "share": 0.1, "nitrogen": 0}, "what": "one cell of amorphous Mg₀.₉La₀.₁O₁.₀₅", "formula": "La6Mg55O64", "method": "Quenched from the melt with the learned potential PET-MAD, which also gave the vibrations, and relaxed with its cell in r²SCAN (our DFT code). The gap with vibrations is from one snapshot, so its difference from the gap at rest is noisy. A gap is at Γ. It passes over one filled level for every 20 anions, and up to as many empty ones that are spread over fewer than ten atoms. The optical permittivity is from r²SCAN in VASP.", "check_against_measurements": {"summary": "Barriers for holes were compared with 18 photoemission values from three groups, mostly of simple oxides on GaN. A change of insulator within one group's values was 0.63 eV off, against 1.03 eV for predicting no change, but among the metal oxides alone it was hardly better than predicting no change. Barriers for electrons failed the same check (1.6 eV off, no better than no change), and oxynitrides, the interface's own dipole and the other properties are unchecked.", "properties": {"barrier for holes": {"bar": "missed, with an error in a change of 0.63 eV, where 0.5 was allowed and predicting no change gives 1.03", "least_change_taken_as_resolved": "0.65 eV"}}, "failed": {"barrier for electrons": "an error in a change of 1.63 eV, against a bar of 0.50 and 1.60 for predicting no change"}}, "known_limit": "Against 12 measured cases on GaN and SiC, ten of this method's conduction edges were within about 0.8 eV, as often high as low. MgO's was about 3 eV too low, and that of an oxide of Al and Ti 1.5 eV too high. So a change in the barrier for electrons between insulators was no better than predicting none.", "caveats": ["By our own rule, a cell is partly crystallised if its cations' strongest Bragg peak is over half a perfect crystal's. Glassy ones have 0.15 to 0.4 of it, and some lie between.", "The hybrid's gaps of these glasses can miss those of real films by about 2 eV either way. Silica's is 9.9 eV against a measured 8.9 (Afanas'ev and Stesmans, 2000), and MgO's barriers on GaN are 2.3 eV for holes and 0.1 for electrons, against a measured 1.2 and 2.8 (Supardan and colleagues, 2019)."], "quench_ps": 14.1, "partly_crystallised": false, "density_g_cm3": 3.416, "optical_permittivity_zz": 3.083, "gap_ev": {"r2scan": 3.43, "hse06": 4.365, "dielectric_dependent_pbe0": 5.773, "dielectric_dependent_pbe0_with_vibrations": 5.505}, "cations": {"La": {"anions_around": 6.667, "median_bond_angstrom": 2.486}, "Mg": {"anions_around": 4.364, "median_bond_angstrom": 2.006}}, "largest_force_left_ev_angstrom": 0.031, "structure_from_learned_potential": {"lattice_angstrom": [[11.567, 0.0, 0.0], [0.0, 11.567, 0.0], [0.0, 0.0, 11.567]], "sites_fractional": [["Mg", 0.1681, 0.3507, 0.4223], ["O", 0.0408, 0.6083, 0.1006], ["Mg", 0.7838, 0.3103, 0.1217], ["O", 0.8126, 0.0106, 0.7719], ["Mg", 0.0032, 0.5109, 0.9545], ["O", 0.1105, 0.1248, 0.9517], ["O", 0.3786, 0.2803, 0.0461], ["Mg", 0.5124, 0.99, 0.2638], ["Mg", 0.6407, 0.0262, 0.7315], ["O", 0.9378, 0.8508, 0.028], ["O", 0.429, 0.6717, 0.7017], ["O", 0.6231, 0.0885, 0.5753], ["Mg", 0.5302, 0.5399, 0.7219], ["La", 0.2853, 0.7059, 0.8477], ["O", 0.5227, 0.3996, 0.8229], ["Mg", 0.0283, 0.1629, 0.4862], ["O", 0.5523, 0.6082, 0.284], ["Mg", 0.0877, 0.7717, 0.058], ["O", 0.6945, 0.5521, 0.7323], ["Mg", 0.2886, 0.2902, 0.6207], ["O", 0.7279, 0.3375, 0.9644], ["O", 0.6699, 0.9697, 0.329], ["O", 0.947, 0.5113, 0.6327], ["Mg", 0.6513, 0.4663, 0.3257], ["O", 0.209, 0.1797, 0.5091], ["O", 0.2007, 0.2869, 0.2651], ["La", 0.8471, 0.2167, 0.8474], ["Mg", 0.3962, 0.5452, 0.3329], ["O", 0.1202, 0.5694, 0.8306], ["O", 0.5352, 0.8235, 0.4714], ["O", 0.0449, 0.9328, 0.5608], ["Mg", 0.8974, 0.0288, 0.6195], ["Mg", 0.9443, 0.7585, 0.8812], ["O", 0.0722, 0.0751, 0.3423], ["Mg", 0.6692, 0.477, 0.8924], ["O", 0.9839, 0.3567, 0.8247], ["La", 0.6983, 0.7303, 0.3622], ["Mg", 0.469, 0.367, 0.4827], ["Mg", 0.946, 0.3434, 0.6446], ["O", 0.7926, 0.8857, 0.5576], ["Mg", 0.1985, 0.7494, 0.4978], ["O", 0.2384, 0.0413, 0.1638], ["Mg", 0.5682, 0.2728, 0.7151], ["Mg", 0.3956, 0.8108, 0.3831], ["O", 0.2437, 0.8954, 0.4166], ["Mg", 0.0703, 0.6221, 0.6711], ["Mg", 0.3749, 0.3814, 0.9043], ["O", 0.1357, 0.4111, 0.0185], ["Mg", 0.8369, 0.9926, 0.3703], ["O", 0.29, 0.4281, 0.5168], ["Mg", 0.0873, 0.3817, 0.1758], ["O", 0.2518, 0.2943, 0.7865], ["Mg", 0.903, 0.3531, 0.324], ["Mg", 0.0715, 0.91, 0.3747], ["Mg", 0.4338, 0.9295, 0.0391], ["O", 0.6601, 0.2152, 0.1866], ["O", 0.869, 0.9989, 0.2063], ["O", 0.8719, 0.6, 0.9159], ["O", 0.0943, 0.8092, 0.2302], ["O", 0.6454, 0.3258, 0.4321], ["O", 0.9971, 0.3364, 0.4704], ["Mg", 0.9359, 0.7942, 0.5289], ["Mg", 0.8529, 0.5854, 0.748], ["O", 0.4601, 0.7951, 0.9468], ["O", 0.0539, 0.67, 0.4752], ["O", 0.1957, 0.7389, 0.6618], ["Mg", 0.3799, 0.0531, 0.7752], ["Mg", 0.2118, 0.5596, 0.0592], ["O", 0.6044, 0.863, 0.7247], ["O", 0.3497, 0.54, 0.9591], ["O", 0.2713, 0.5299, 0.216], ["Mg", 0.7278, 0.2096, 0.524], ["Mg", 0.3681, 0.5771, 0.5678], ["Mg", 0.6476, 0.9456, 0.4982], ["Mg", 0.8226, 0.9522, 0.9438], ["Mg", 0.2458, 0.1234, 0.3247], ["Mg", 0.2244, 0.0072, 0.5649], ["O", 0.9894, 0.1739, 0.6715], ["O", 0.7747, 0.5555, 0.443], ["O", 0.8601, 0.1189, 0.4766], ["O", 0.3907, 0.981, 0.6197], ["Mg", 0.1192, 0.631, 0.2758], ["O", 0.4471, 0.2517, 0.6008], ["O", 0.4185, 0.8527, 0.2175], ["La", 0.4627, 0.6583, 0.0942], ["Mg", 0.5972, 0.7595, 0.8604], ["O", 0.5249, 0.503, 0.5579], ["Mg", 0.2686, 0.1492, 0.0332], ["Mg", 0.7672, 0.6897, 0.0153], ["O", 0.194, 0.0179, 0.7403], ["O", 0.7612, 0.8049, 0.8887], ["Mg", 0.1209, 0.1693, 0.7823], ["Mg", 0.4727, 0.8259, 0.6303], ["O", 0.7847, 0.44, 0.227], ["O", 0.3407, 0.026, 0.9379], ["O", 0.6194, 0.6193, 0.972], ["O", 0.1079, 0.8286, 0.8804], ["O", 0.5592, 0.0187, 0.1018], ["O", 0.9471, 0.2829, 0.1745], ["O", 0.7979, 0.7028, 0.1814], ["O", 0.7853, 0.1024, 0.0061], ["Mg", 0.554, 0.2389, 0.3103], ["La", 0.0225, 0.0997, 0.147], ["La", 0.5653, 0.1951, 0.0022], ["O", 0.7456, 0.308, 0.6649], ["Mg", 0.0968, 0.8689, 0.712], ["O", 0.9043, 0.8355, 0.3678], ["Mg", 0.1801, 0.9782, 0.9058], ["O", 0.0144, 0.4936, 0.3017], ["O", 0.4585, 0.3837, 0.3083], ["O", 0.4383, 0.116, 0.3544], ["O", 0.2541, 0.7417, 0.0644], ["O", 0.9336, 0.7466, 0.7084], ["Mg", 0.8942, 0.5645, 0.1964], ["Mg", 0.775, 0.8397, 0.719], ["O", 0.5399, 0.1317, 0.8101], ["Mg", 0.9523, 0.5329, 0.4651], ["Mg", 0.3342, 0.3622, 0.1921], ["Mg", 0.143, 0.4016, 0.8485], ["Mg", 0.2499, 0.8735, 0.1993], ["Mg", 0.9106, 0.8332, 0.1975], ["Mg", 0.7175, 0.0534, 0.1656], ["Mg", 0.6984, 0.4665, 0.5739], ["Mg", 0.4608, 0.1038, 0.5253], ["O", 0.3271, 0.6645, 0.4307]]}, "structure_after_r2scan": {"lattice_angstrom": [[11.456, -0.187, -0.178], [-0.187, 11.652, 0.007], [-0.178, 0.007, 11.637]], "sites_fractional": [["Mg", 0.1509, 0.3888, 0.4074], ["O", 0.0464, 0.5974, 0.1024], ["Mg", 0.7817, 0.3179, 0.122], ["O", 0.8153, 0.0097, 0.7736], ["Mg", 0.9979, 0.5029, 0.9506], ["O", 0.1074, 0.1224, 0.9495], ["O", 0.3805, 0.2807, 0.0438], ["Mg", 0.511, 0.9959, 0.2675], ["Mg", 0.6388, 0.0226, 0.7318], ["O", 0.955, 0.8588, 0.03], ["O", 0.4257, 0.6649, 0.693], ["O", 0.6221, 0.0866, 0.5768], ["Mg", 0.5285, 0.5365, 0.7122], ["La", 0.2873, 0.7022, 0.8429], ["O", 0.5207, 0.3964, 0.8136], ["Mg", 0.0314, 0.1661, 0.49], ["O", 0.5548, 0.6127, 0.2787], ["Mg", 0.0992, 0.7674, 0.0604], ["O", 0.6941, 0.5478, 0.7278], ["Mg", 0.2838, 0.2873, 0.6133], ["O", 0.724, 0.3367, 0.9639], ["O", 0.6719, 0.9708, 0.3281], ["O", 0.9396, 0.5097, 0.6321], ["Mg", 0.6565, 0.4729, 0.3266], ["O", 0.2126, 0.1632, 0.5133], ["O", 0.1968, 0.2973, 0.2697], ["La", 0.8443, 0.2172, 0.8484], ["Mg", 0.4051, 0.543, 0.3294], ["O", 0.1189, 0.568, 0.8286], ["O", 0.5341, 0.8228, 0.4718], ["O", 0.0441, 0.9344, 0.5645], ["Mg", 0.8971, 0.0298, 0.6212], ["Mg", 0.9453, 0.7597, 0.8862], ["O", 0.062, 0.0729, 0.3441], ["Mg", 0.6668, 0.4745, 0.8875], ["O", 0.9725, 0.3659, 0.8259], ["La", 0.7017, 0.7387, 0.3597], ["Mg", 0.4675, 0.3642, 0.4787], ["Mg", 0.9414, 0.3436, 0.6462], ["O", 0.7891, 0.8823, 0.5616], ["Mg", 0.1946, 0.746, 0.4965], ["O", 0.2311, 0.0594, 0.1742], ["Mg", 0.5681, 0.2691, 0.7144], ["Mg", 0.3949, 0.8041, 0.38], ["O", 0.2426, 0.8927, 0.417], ["Mg", 0.0654, 0.6272, 0.6698], ["Mg", 0.3759, 0.376, 0.8961], ["O", 0.1315, 0.4033, 0.0137], ["Mg", 0.8446, 0.9996, 0.3635], ["O", 0.2843, 0.4263, 0.5126], ["Mg", 0.0862, 0.3875, 0.1715], ["O", 0.2471, 0.2962, 0.7803], ["Mg", 0.9009, 0.3481, 0.326], ["Mg", 0.0669, 0.9103, 0.3848], ["Mg", 0.4264, 0.9214, 0.0476], ["O", 0.6642, 0.2154, 0.1889], ["O", 0.8672, 0.9949, 0.1987], ["O", 0.8723, 0.6, 0.9169], ["O", 0.1019, 0.8051, 0.2325], ["O", 0.6545, 0.331, 0.4348], ["O", 0.9941, 0.3376, 0.4721], ["Mg", 0.93, 0.7967, 0.5341], ["Mg", 0.8539, 0.5825, 0.7499], ["O", 0.4625, 0.7963, 0.9492], ["O", 0.0421, 0.6761, 0.4947], ["O", 0.1976, 0.746, 0.6607], ["Mg", 0.379, 0.0428, 0.7815], ["Mg", 0.2144, 0.5499, 0.0448], ["O", 0.6037, 0.8593, 0.7304], ["O", 0.3513, 0.5315, 0.9474], ["O", 0.2849, 0.5251, 0.2031], ["Mg", 0.7282, 0.209, 0.5266], ["Mg", 0.3641, 0.5742, 0.5573], ["Mg", 0.6498, 0.9492, 0.4951], ["Mg", 0.8291, 0.9532, 0.9491], ["Mg", 0.2375, 0.1416, 0.3363], ["Mg", 0.2237, 0.0003, 0.5709], ["O", 0.9912, 0.1777, 0.673], ["O", 0.773, 0.5653, 0.4411], ["O", 0.8577, 0.119, 0.4783], ["O", 0.3918, 0.9755, 0.6258], ["Mg", 0.1508, 0.6305, 0.2563], ["O", 0.4457, 0.2525, 0.5974], ["O", 0.4075, 0.8614, 0.2214], ["La", 0.4603, 0.6497, 0.0871], ["Mg", 0.598, 0.7607, 0.8659], ["O", 0.5225, 0.5067, 0.5444], ["Mg", 0.2677, 0.1493, 0.0346], ["Mg", 0.7686, 0.6818, 0.0166], ["O", 0.1961, 0.0147, 0.7455], ["O", 0.766, 0.8044, 0.896], ["Mg", 0.1251, 0.1634, 0.7804], ["Mg", 0.473, 0.8224, 0.6293], ["O", 0.7912, 0.4441, 0.2316], ["O", 0.3395, 0.0253, 0.9464], ["O", 0.6173, 0.615, 0.9671], ["O", 0.1138, 0.8226, 0.8807], ["O", 0.5545, 0.0185, 0.1055], ["O", 0.9447, 0.2863, 0.1762], ["O", 0.8066, 0.7016, 0.1807], ["O", 0.7828, 0.1015, 0.0049], ["Mg", 0.5606, 0.2426, 0.3112], ["La", 0.0192, 0.1059, 0.1448], ["La", 0.5624, 0.1889, 0.0022], ["O", 0.7461, 0.3036, 0.6685], ["Mg", 0.095, 0.8654, 0.7144], ["O", 0.9041, 0.8407, 0.3687], ["Mg", 0.1752, 0.9761, 0.9095], ["O", 0.0349, 0.4973, 0.3118], ["O", 0.4646, 0.3838, 0.3063], ["O", 0.4423, 0.1206, 0.3578], ["O", 0.2586, 0.7192, 0.0555], ["O", 0.9325, 0.7482, 0.7138], ["Mg", 0.9057, 0.5688, 0.2042], ["Mg", 0.7747, 0.8392, 0.7236], ["O", 0.5407, 0.1278, 0.8098], ["Mg", 0.9471, 0.5388, 0.4674], ["Mg", 0.3359, 0.359, 0.1896], ["Mg", 0.1393, 0.4008, 0.8442], ["Mg", 0.2445, 0.9049, 0.2347], ["Mg", 0.9191, 0.8344, 0.1964], ["Mg", 0.7163, 0.0541, 0.1635], ["Mg", 0.7, 0.4678, 0.5698], ["Mg", 0.4565, 0.1021, 0.5289], ["O", 0.3128, 0.6578, 0.416]]}, "run_times": ["r²SCAN and HSE06 on the channel's crystal in our DFT code (8 atoms): 8 s on 16 vCPUs (Intel Xeon).", "melt, quench and vibrations of the glass with PET-MAD, 6 runs (125 atoms): 1,093 to 1,283 s each on 4 vCPUs (Intel Xeon).", "r²SCAN relaxation of the glass in our DFT code, 6 runs (125 atoms): 181 to 916 s each on 16 vCPUs (AMD EPYC, Intel Xeon).", "levels of the glass in our DFT code, once with HSE06 and twice with dielectric-dependent PBE0, 6 runs (125 atoms): 374 to 967 s each on 16 vCPUs (AMD EPYC, Intel Xeon).", "melt and quench of the insulator on the channel with PET-MAD, 10 runs (297 atoms): 786 to 1,968 s each on 16 vCPUs (AMD EPYC, Intel Xeon).", "r²SCAN relaxation of the stack in our DFT code, 10 runs (393 atoms): 232 to 644 s each on 16 vCPUs (Intel Xeon)."]}